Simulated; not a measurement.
{"formula": "SrAgAu10", "space_group": "Pmmm", "property": "Mössbauer parameters", "of": {"nucleus": "197Au"}, "method": {"name": "r²SCAN", "program": "dft", "known_error": "Those of linear gold(I) were 11 to 38% too small, and those of square-planar gold(III) up to 1.9 mm/s off, most of all where the measured one is near zero."}, "notes": ["Spin–orbit coupling is left out, which can move the gradients at and beside Au. In our tests it moved some heavy elements' by next to nothing, and Bi's in Bi₂Se₃ by over half.", "Where the asymmetry is near 1, the signs and Vzz's axis say little."], "structure": {"cell": {"a": 4.642, "b": 5.553, "c": 9.564}, "sites": [["Sr", "1a", 0, 0, 0], ["Ag", "1g", 0, 0.5, 0.5], ["Au", "1d", 0.5, 0, 0.5], ["Au", "1f", 0.5, 0.5, 0], ["Au", "2q", 0, 0, 0.3431], ["Au", "2r", 0, 0.5, 0.1907], ["Au", "4v", 0.5, 0.2471, 0.2485]], "relaxed_in": "r²SCAN", "starting_structure": "a calculated one from the Alexandria database"}, "values": {"sites": {"Au1": {"isomer_shift_mm_per_s": null, "quadrupole_splitting_mm_per_s": 2.74, "Vzz_1e21_V_per_m2": 22.9, "asymmetry": 0.9, "Vzz_axis": "along b"}, "Au2": {"isomer_shift_mm_per_s": null, "quadrupole_splitting_mm_per_s": -3.21, "Vzz_1e21_V_per_m2": -29.4, "asymmetry": 0.42, "Vzz_axis": "along c"}, "Au3": {"isomer_shift_mm_per_s": null, "quadrupole_splitting_mm_per_s": -2.11, "Vzz_1e21_V_per_m2": -19.8, "asymmetry": 0.2, "Vzz_axis": "along a"}, "Au4": {"isomer_shift_mm_per_s": null, "quadrupole_splitting_mm_per_s": -2.38, "Vzz_1e21_V_per_m2": -22.2, "asymmetry": 0.22, "Vzz_axis": "along a"}, "Au5": {"isomer_shift_mm_per_s": null, "quadrupole_splitting_mm_per_s": 2.99, "Vzz_1e21_V_per_m2": 24.5, "asymmetry": 0.99}}}, "ground_state": {"method": "r²SCAN", "program": "dft", "energy_above_hull_meV_per_atom": 41, "magnetic_order": "none"}, "notes_on_the_results": {"notes": ["The parameters are for atoms at rest. Velocities are for the γ ray of 77.3 keV. The splitting has the sign of eQVzz, for the ground level's tabulated quadrupole moment Q of +547 mb (Stone, IAEA, INDC(NDS)-0833, 2021). A site's number counts its element's sites in the structure's order.", "At Au1 the isomer shift comes out as +0.81 mm/s.", "At Au2 the isomer shift comes out as +1.04 mm/s.", "At Au3 the isomer shift comes out as +0.73 mm/s.", "At Au4 the isomer shift comes out as +1.47 mm/s.", "At Au5 the isomer shift comes out as +0.97 mm/s.", "At Au5 the asymmetry is so near 1 that the quadrupole splitting and Vzz have no sign.", "By Löwdin's projections in the DFT code, Au1's d orbitals hold 9.76 electrons, and dxy + dx²−y² − (dxz + dyz)/2 − dz² is −0.07, with z along the axis of Vzz; Au2's d orbitals hold 9.74 electrons, and dxy + dx²−y² − (dxz + dyz)/2 − dz² is +0.04, with z along the axis of Vzz; Au5's d orbitals hold 9.74 electrons, and dxy + dx²−y² − (dxz + dyz)/2 − dz² is −0.04, with z along the axis of Vzz. These counts move charge from anions to cations, so they compare only between sites with like neighbours, and to about 0.03 electron. A positive imbalance makes Vzz more positive, but uneven p orbitals, which aren't counted, often outweigh it.", "The isomer shift is against a source in Pt, from the density at the nucleus by a straight line that is fitted to the measured shifts of 12 sites. It misses those by nearly a fifth of their range, so the shift isn't given as a value."]}, "run_times": {"this_property": ["r²SCAN single point with electric field gradients (12 atoms, 792 k-points): 86 s on 4 vCPUs (Intel Xeon).", "r²SCAN single point with electric field gradients on a coarser k-mesh as a check (12 atoms, 378 k-points): 63 s on 4 vCPUs (Intel Xeon).", "r²SCAN single point (12 atoms, 378 k-points): 19 s on 16 vCPUs (AMD EPYC).", "Together these used 15 vCPU-minutes."]}}